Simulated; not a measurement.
{"formula": "Ba2PtO4", "space_group": "I4/mmm", "property": "band gap", "method": {"name": "HSE06, without phonons or spin–orbit coupling", "program": "dft", "known_error": "In our tests HSE06 closed several narrow gaps, of up to 0.3 eV, and an optical one of 0.75 eV. A zero can also be false where the real crystal has a lower symmetry."}, "notes": ["The calculation keeps the crystal's symmetry, so it could miss a gap that needs orbitals or charges to order, or atoms to pair.", "Spin–orbit coupling, which is left out, can open a gap in a partly filled 4d or 5d shell.", "The remaining notes are on the crystal's structure and ground state.", "Without a U, r²SCAN can turn an insulating oxide or halide with moments into a metal.", "r²SCAN can give a metal moments that are too large, or that the real one lacks, and can choose the wrong order."], "caution": "Some of these results are doubtful; see the notes after them.", "values": {"band_gap_eV": 0.0}, "structure": {"cell": {"a": 4.081, "c": 13.208}, "sites": [["Ba", "4e", 0, 0, 0.356], ["Pt", "2a", 0, 0, 0], ["O", "4c", 0, 0.5, 0], ["O", "4e", 0, 0, 0.155]], "relaxed_in": "r²SCAN", "starting_structure": "a calculated one from the Alexandria database"}, "ground_state": {"method": "r²SCAN", "program": "dft", "energy_above_hull_meV_per_atom": 62, "band_gap_eV": 0.0, "band_gap_with_spin_orbit_eV": 0.0, "magnetic_order": "ferromagnetic", "kind_of_order_is_decided_in_this_method": false}, "notes_on_the_results": {"notes": ["HSE06 loses the moments that r²SCAN has, so its result is for a state without any.", "The remaining notes are on the crystal's structure and ground state.", "The magnetic order is undecided, since the lowest states are too close to rank with confidence.", "The moments vanish in a run with spin–orbit coupling, so the magnetic order that is given may exist only without it."]}, "run_times": {"this_property": ["HSE06 single point with band energies, 2 runs (7 atoms, 147 k-points, bands at 7 k-points, spin-polarised): 34 to 36 s each on 16 vCPUs (AMD EPYC).", "PBEsol+U single point (7 atoms, 32 k-points, spin-polarised): 16 s on 4 vCPUs (AMD EPYC).", "PBEsol+U search for the lowest filling of the orbitals (7 atoms, 32 k-points, spin-polarised, light settings): 14 s on 4 vCPUs (AMD EPYC).", "PBEsol+U single point (7 atoms, 32 k-points, spin-polarised): 5 s on 4 vCPUs (AMD EPYC).", "Together these used 21 vCPU-minutes."]}}